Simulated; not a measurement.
{"formula": "CmSi3N5", "space_group": "P2_12_12_1", "property": "electric field gradients and quadrupole couplings", "method": {"name": "r²SCAN", "program": "dft", "known_error": "In our tests on 74 crystals, none a known magnet or with a U, 83 quadrupole couplings lay typically 10% from the measured ones, but small ones can be far off, and in four salts with nearly degenerate d orbitals Fe's Mössbauer splittings were mostly 1.6 to 3 times too large."}, "notes": ["The gradients are for atoms at rest. Vzz is the tensor's principal value of largest size. A coupling is the size of eQVzz/h, for the isotope's tabulated quadrupole moment Q (Stone, IAEA, INDC(NDS)-0833, 2021). A site's number counts its element's sites in the structure's order.", "Spin–orbit coupling is left out, which can move the gradients at and beside Cm. In our tests it moved some heavy elements' by next to nothing, and Bi's in Bi₂Se₃ by over half.", "The gradients are those of the magnetic state, whose order, uneven filling of the orbitals or slight distortion can give a site a gradient or an asymmetry that the structure's symmetry forbids. Where it makes a site's atoms differ, the largest is given. An NQR line leaves out the hyperfine field of that order, which would split it.", "The remaining notes are on the crystal's structure and ground state.", "Nearly all the compounds of Cm from which the hull is built are copies of like elements' compounds, so a missing competing phase is likelier than usual.", "The gap in r²SCAN is typically 20 to 30% too narrow, by our tests.", "With spin–orbit coupling a gap in r²SCAN is usually too narrow, so it needn't be nearer the real one than the gap without.", "r²SCAN can choose the wrong magnetic order, or give one to a crystal that really has none."], "caution": "Some of these results are doubtful; see the notes after them.", "structure": {"cell": {"a": 4.759, "b": 7.798, "c": 11.202}, "sites": [["Cm", "4a", -0.0003, 0.058, 0.3268], ["Si", "4a", 0.0204, 0.6624, 0.8377], ["Si", "4a", 0.0125, 0.7929, 0.5829], ["Si", "4a", 0.0289, 0.966, 0.0406], ["N", "4a", 0.0552, 0.8432, 0.9186], ["N", "4a", 0.1742, 0.8874, 0.1688], ["N", "4a", 0.174, 0.7069, 0.7033], ["N", "4a", 0.191, 0.4807, 0.9047], ["N", "4a", 0.2123, 0.148, 0.987]], "relaxed_in": "r²SCAN", "starting_structure": "a guess, made by putting other elements into another crystal's structure, with its cell estimated from like compounds, by learned potentials and a fit to DFT's volumes"}, "values": {"sites": {"Cm": {"Vzz_1e21_V_per_m2": null}, "Si1": {"Vzz_1e21_V_per_m2": 2.84, "asymmetry": 0.48}, "Si2": {"Vzz_1e21_V_per_m2": -3.21, "asymmetry": 0.42}, "Si3": {"Vzz_1e21_V_per_m2": -3.1, "asymmetry": 0.62}, "N1": {"Vzz_1e21_V_per_m2": -2.06, "asymmetry": 0.95, "Vzz_axis": "at 89° to its shortest bond (to Si)", "isotope": "14N", "quadrupole_coupling_size_MHz": 1.02, "highest_NQR_line_MHz": 1.0}, "N2": {"Vzz_1e21_V_per_m2": 1.58, "asymmetry": 0.75, "Vzz_axis": "at 52° to its shortest bond (to Si)", "isotope": "14N", "quadrupole_coupling_size_MHz": 0.781, "highest_NQR_line_MHz": 0.732}, "N3": {"Vzz_1e21_V_per_m2": 1.89, "asymmetry": 0.34, "Vzz_axis": "towards a neighbouring Si", "isotope": "14N", "quadrupole_coupling_size_MHz": 0.932, "highest_NQR_line_MHz": 0.778}, "N4": {"Vzz_1e21_V_per_m2": -2.49, "asymmetry": 0.44, "Vzz_axis": "at 75° to its shortest bond (to Si)", "isotope": "14N", "quadrupole_coupling_size_MHz": 1.23, "highest_NQR_line_MHz": 1.06}, "N5": {"Vzz_1e21_V_per_m2": -2.99, "asymmetry": 0.26, "Vzz_axis": "at 79° to its shortest bond (to Si)", "isotope": "14N", "quadrupole_coupling_size_MHz": 1.48, "highest_NQR_line_MHz": 1.2}}}, "ground_state": {"method": "r²SCAN", "program": "dft", "energy_above_hull_meV_per_atom": 14, "magnetic_order": "antiferromagnetic", "kind_of_order_is_decided_in_this_method": false}, "notes_on_the_results": {"notes": ["In 10²¹ V/m², Vzz comes out as +43.4 (asymmetry 0.82) at Cm. That isn't given as a value, since the f shell may be partly filled, and this calculation can't be relied on for which of its orbitals are filled.", "By Löwdin's projections, N1's p orbital along the axis of Vzz holds 1.57 electrons, and the two across it 1.49 each on average; N4's p orbital along the axis of Vzz holds 1.62 electrons, and the two across it 1.47 each on average; N5's p orbital along the axis of Vzz holds 1.62 electrons, and the two across it 1.47 each on average. These counts move charge from anions to cations, so they compare only between sites with like neighbours, and to about 0.03 electron. In our tests an imbalance of under 0.2 electron followed the gradient poorly.", "Where the asymmetry is near 1, Vzz's sign and axis say little.", "The remaining notes are on the crystal's structure and ground state.", "The magnetic order is undecided, since the lowest states are too close to rank with confidence.", "The gap depends on the order: in r²SCAN and on the same k-points, another state, with a net moment of 3.5 μB per formula unit, has a gap that is 0.13 eV narrower."]}, "run_times": {"this_property": ["r²SCAN single point with electric field gradients (36 atoms, 96 k-points, spin-polarised): 1.8 min on 16 vCPUs (Intel Xeon).", "r²SCAN single point (36 atoms, 96 k-points, spin-polarised): 2.3 min on 16 vCPUs (Intel Xeon).", "Together these used 65 vCPU-minutes."]}}